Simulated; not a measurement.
{"formula": "Y4Rh", "space_group": "I4/m", "property": "relaxed structure and formation energy", "method": {"name": "r²SCAN", "program": "dft", "known_error": "On alloys and other crystals with few anions or none in our tests, it missed measured formation enthalpies by 0.05 eV per atom and volumes by 1.5% on average. Its competing phases and elements may have used any of our builds. Put on one zero, their energies agreed within 0.13 meV per atom in nine of ten, but about one magnetic run in fifty ended in another state."}, "notes": ["A learned potential took the relaxation's first steps, and DFT finished it. No distortion of lower symmetry was looked for, except any that an order of spins or orbitals brings, so the crystal may be unstable against one.", "The hull is built from a list of measured and predicted phases of these elements, in the same method. Most of those were relaxed by a learned potential and then loosely by DFT, which in a few left the potential's cell as it was.", "In our tests the cohesive energies of 22 transition metals missed by 0.4 eV per atom on average, and a compound carries its elements' errors in proportion.", "The states at the Fermi level are averaged over about 0.1 eV.", "The formation energy is relative to hcp Y (ferromagnetic in r²SCAN, unlike the real metal; the moments lower that metal by about 40 meV per Y atom) and fcc Rh."], "caution": "Some of these results are doubtful; see the notes after them.", "structure": {"cell": {"a": 8.873, "c": 3.57}, "sites": [["Y", "8h", 0.2435, 0.4274, 0], ["Rh", "2a", 0, 0, 0]], "relaxed_in": "r²SCAN", "before_relaxation": {"source": "a calculated one from the Alexandria database", "space_group": "I4/m", "cell": {"a": 8.794, "c": 3.594}, "sites": [["Y", "8h", 0.2412, 0.4238, 0], ["Rh", "2a", 0, 0, 0]]}}, "values": {"formation_energy_eV_per_atom": -0.346, "energy_above_hull_meV_per_atom": 70, "cohesive_energy_eV_per_atom": 4.73, "band_gap_eV": 0.0, "states_at_fermi_level_per_eV_per_atom": 0.82, "unenhanced_sommerfeld_coefficient_mJ_per_K2_per_mol_of_atoms": 1.94, "density_g_per_cm3": 5.42, "volume_Å3_per_atom": 28.1, "magnetic_order": "antiferromagnetic", "kind_of_order_is_decided_in_this_method": true, "net_moment_μB_per_formula_unit": 0.0, "dimensions_of_bonding": 3, "is_polar": false, "nearest_neighbours_Å": {"Y–Rh": 2.96}, "neighbours": {"Y": "2 Rh at 2.96 Å (74° apart) and 10 Y at 3.35 to 3.65 Å [distorted anticuboctahedron]", "Rh": "8 Y at 2.96 Å [cube]"}, "shortest_distances_of_other_pairs_Å": {"Rh–Rh": 3.57}, "lowest_mixture_of_other_formulas": [{"formula": "Y3Rh", "space_group": "Pnma", "share_of_atoms": 0.8, "formation_energy_eV_per_atom": -0.52, "structure_is_from": "the Materials Project"}, {"formula": "Y", "share_of_atoms": 0.2}], "energy_above_that_mixture_meV_per_atom": 70}, "notes_on_the_results": {"notes": ["Another structure of this formula, one built by analogy with a form of Nd₄Rh, in space group Pm, lies 43 meV per atom below the crystal. That structure has a formation energy of −0.389 eV per atom and 29.0 Å³ per atom, and is listed with 15 atoms in its primitive cell. On its own mesh of k-points, that structure's gap is zero in r²SCAN.", "DFT often gives a metal weak moments that the real one lacks, so this one's may not be real."]}, "run_times": {"relaxation_and_ground_state": ["The learned potential PET-MAD, first guess at the structure, which DFT may not use (5 atoms): 16 s on 4 vCPUs (AMD EPYC).", "r²SCAN single point, 8 runs (5 atoms): from 4 s (81 k-points, spin-polarised) to 21 s (375 k-points, spin-polarised, light settings) on 4 vCPUs (AMD EPYC), summing to 77 s.", "r²SCAN single point, 4 runs (10 atoms, spin-polarised): from 5 s (192 k-points, light settings) to 11 s (324 k-points) on 16 vCPUs, summing to 33 s.", "r²SCAN relaxation, 2 runs (spin-polarised): 10 s (5 atoms, 324 k-points, 4 steps) and 10 s (10 atoms, 126 k-points, 3 steps) on 16 vCPUs.", "r²SCAN single point with band energies (10 atoms, 324 k-points, bands at 111 k-points, spin-polarised): 17 s on 16 vCPUs (AMD EPYC).", "Together these used 25 vCPU-minutes."]}}